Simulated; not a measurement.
{"formula": "Ta2Ru3In", "space_group": "P4/mmm", "property": "Mössbauer parameters", "of": {"nucleus": "99Ru"}, "method": {"name": "r²SCAN", "program": "dft", "known_error": "In our tests its isomer shifts missed 11 measured ones by 0.06 mm/s on average, of a range of 1.9."}, "notes": ["The parameters are for atoms at rest. Velocities are for the γ ray of 89.4 keV. The coupling is eQVzz, for the excited level's tabulated quadrupole moment Q of +231 mb (Stone, IAEA, INDC(NDS)-0833, 2021). A site's number counts its element's sites in the structure's order.", "The hyperfine field rests on the calculated magnetic order, leaves out its orbital and dipolar parts, which can be as large, and isn't given as a value. In our tests on two oxides, with parallel spins, it was 0.9 and 2.9 times the measured one.", "The isomer shift is against Ru metal, from the density at the nucleus by a straight line that is fitted to the measured shifts of 11 sites. Four of those are complex ions, which we calculated in salts of our own choice. We haven't compared this nucleus's calculated couplings with measured ones.", "Spin–orbit coupling is left out, which can move the gradients at and beside Ta and In. In our tests it moved some heavy elements' by next to nothing, and Bi's in Bi₂Se₃ by over half.", "The gradients are those of the magnetic state, whose order, uneven filling of the orbitals or slight distortion can give a site a gradient or an asymmetry that the structure's symmetry forbids.", "The remaining notes are on the crystal's structure and ground state.", "The magnetic orders were compared without spin–orbit coupling, which is strong on Ru, and can change which is lowest."], "caution": "The crystal's structure or ground state is in some doubt; see the notes after the results.", "values": {"sites": {"Ru1": {"isomer_shift_mm_per_s": -0.02, "quadrupole_coupling_mm_per_s": -0.28, "Vzz_1e21_V_per_m2": -3.63, "asymmetry": 0, "Vzz_axis": "along c (towards a neighbouring Ru)", "contact_hyperfine_field_T": null}, "Ru2": {"isomer_shift_mm_per_s": -0.36, "quadrupole_coupling_mm_per_s": -0.16, "Vzz_1e21_V_per_m2": -2.07, "asymmetry": 0, "Vzz_axis": "along c", "contact_hyperfine_field_T": null}}, "mean_isomer_shift_mm_per_s": -0.25}, "structure": {"cell": {"a": 3.179, "c": 9.483}, "sites": [["Ta", "2g", 0, 0, 0.1655], ["Ru", "1c", 0.5, 0.5, 0], ["Ru", "2h", 0.5, 0.5, 0.3189], ["In", "1b", 0, 0, 0.5]], "relaxed_in": "r²SCAN", "starting_structure": "a calculated one from the Alexandria database"}, "ground_state": {"method": "r²SCAN", "program": "dft", "energy_above_hull_meV_per_atom": 33, "magnetic_order": "ferromagnetic", "kind_of_order_is_decided_in_this_method": false}, "notes_on_the_results": {"notes": ["At Ru1 the calculation gives a contact hyperfine field of −0.3 T, counted as positive along the crystal's net spin moment.", "At Ru2 the calculation gives a contact hyperfine field of −1.5 T, counted as positive along the crystal's net spin moment.", "By Löwdin's projections, Ru1's d orbitals hold 7.32 electrons, and dxy + dx²−y² − (dxz + dyz)/2 − dz² is +0.01, with z along the axis of Vzz; Ru2's d orbitals hold 7.48 electrons, and dxy + dx²−y² − (dxz + dyz)/2 − dz² is −0.03, with z along the axis of Vzz. These counts move charge from anions to cations, so they compare only between sites with like neighbours, and to about 0.03 electron. A positive imbalance makes Vzz more positive, but uneven p orbitals, which aren't counted, often outweigh it.", "The remaining notes are on the crystal's structure and ground state.", "The magnetic order is undecided, since the lowest states are too close to rank with confidence. DFT often gives a metal weak moments that the real one lacks, so this one's may not be real."]}, "run_times": {"this_property": ["r²SCAN single point with electric field gradients, 2 runs (6 atoms, spin-polarised): 22 s (1,960 k-points) and 35 s (3,888 k-points) on 16 vCPUs (AMD EPYC).", "r²SCAN single point (6 atoms, 968 k-points, spin-polarised): 39 s on 4 vCPUs (AMD EPYC).", "Together these used 18 vCPU-minutes."]}}